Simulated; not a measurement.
{"material": "amorphous Si₀.₉P₀.₁O₁.₇₆N₀.₂ on GaN", "family": "amorphous insulators on GaN and silicon carbide", "design": {"channel": "GaN", "host": "Si", "guest": "P", "share": 0.1, "nitrogen": 0.1}, "what": "one periodic stack of amorphous Si₀.₉P₀.₁O₁.₇₆N₀.₂ and GaN(0001), with two interfaces", "formula": "Ga120H18N128O81P4Si37", "method": "Quenched from the melt with the learned potential PET-MAD, and partly relaxed in r²SCAN with the channel's inner planes held. The barriers use this stack's line-up, HSE06 edges for the channel, and dielectric-dependent PBE0 edges for the vibrating glass. The channel is two mirrored halves, whose backs are capped with hydrogen and face each other across a gap.", "check_against_measurements": {"summary": "Barriers for holes were compared with 18 photoemission values from three groups, mostly of simple oxides on GaN. A change of insulator within one group's values was 0.63 eV off, against 1.03 eV for predicting no change, but among the metal oxides alone it was hardly better than predicting no change. Barriers for electrons failed the same check (1.6 eV off, no better than no change), and oxynitrides, the interface's own dipole and the other properties are unchecked.", "properties": {"barrier for holes": {"bar": "missed, with an error in a change of 0.63 eV, where 0.5 was allowed and predicting no change gives 1.03", "least_change_taken_as_resolved": "0.65 eV"}}, "failed": {"barrier for electrons": "an error in a change of 1.63 eV, against a bar of 0.50 and 1.60 for predicting no change"}}, "known_limit": "Against 12 measured cases on GaN and SiC, ten of this method's conduction edges were within about 0.8 eV, as often high as low. MgO's was about 3 eV too low, and that of an oxide of Al and Ti 1.5 eV too high. So a change in the barrier for electrons between insulators was no better than predicting none.", "caveats": ["By our own rule, a cell is partly crystallised if its cations' strongest Bragg peak is over half a perfect crystal's. Glassy ones have 0.15 to 0.4 of it, and some lie between.", "The hybrid's gaps of these glasses can miss those of real films by about 2 eV either way. Silica's is 9.9 eV against a measured 8.9 (Afanas'ev and Stesmans, 2000), and MgO's barriers on GaN are 2.3 eV for holes and 0.1 for electrons, against a measured 1.2 and 2.8 (Supardan and colleagues, 2019)."], "against_photoemission": "This very pair wasn't compared. In the check's SiO₂ on GaN, the barrier for holes is within 0.1 eV of the median of 2 series of measurements (whose values span 1.2 eV). Nitrogen moves the valence edge, and this design may miss by another amount.", "quench_ps": 13.8, "partly_crystallised": false, "strongest_bragg_peak_of_the_cations": 0.374, "barriers_ev": {"electrons": 3.497, "holes": 1.841}, "r2scan_gap_at_one_k_point_ev": 1.631, "largest_force_left_ev_angstrom": 0.111, "structure_from_learned_potential": {"lattice_angstrom": [[9.567, 5.524, 0.0], [-9.567, 5.524, 0.0], [0.0, 0.0, 46.213]], "sites_fractional": [["Ga", 0.0126, 0.5002, 0.6075], ["Ga", 0.1774, 0.8429, 0.6088], ["Ga", 0.0119, 0.0011, 0.6121], ["Ga", 0.1707, 0.3328, 0.6074], ["Ga", 0.3399, 0.667, 0.6069], ["Ga", 0.3496, 0.1668, 0.6043], ["Ga", 0.4985, 0.494, 0.608], ["Ga", 0.6761, 0.8317, 0.6085], ["Ga", 0.4879, 0.9921, 0.606], ["Ga", 0.6748, 0.3399, 0.6063], ["Ga", 0.8319, 0.6541, 0.6023], ["Ga", 0.8305, 0.163, 0.6073], ["N", 0.1729, 0.6704, 0.5937], ["N", 0.3336, 0.9988, 0.5893], ["N", 0.1756, 0.1674, 0.5949], ["N", 0.3344, 0.4978, 0.5935], ["N", 0.5102, 0.8348, 0.5934], ["N", 0.509, 0.3377, 0.5919], ["N", 0.6656, 0.6595, 0.5941], ["N", 0.8391, 0.0009, 0.5943], ["N", 0.6627, 0.1644, 0.5947], ["N", 0.848, 0.498, 0.5907], ["N", 0.9961, 0.8277, 0.5946], ["N", 0.0008, 0.3266, 0.5942], ["Ga", 0.1674, 0.6679, 0.5516], ["Ga", 0.3331, 0.9992, 0.549], ["Ga", 0.1669, 0.166, 0.5519], ["Ga", 0.3332, 0.4997, 0.5511], ["Ga", 0.5017, 0.8338, 0.5513], ["Ga", 0.5011, 0.3341, 0.5504], ["Ga", 0.6654, 0.6659, 0.551], ["Ga", 0.8343, 0.0, 0.552], ["Ga", 0.6656, 0.166, 0.5515], ["Ga", 0.8355, 0.4992, 0.5495], ["Ga", 0.001, 0.8343, 0.5517], ["Ga", 0.9999, 0.3323, 0.5513], ["N", 0.0, 0.5, 0.5371], ["N", 0.1667, 0.8333, 0.5371], ["N", 0.0, 0.0, 0.5371], ["N", 0.1667, 0.3333, 0.5371], ["N", 0.3333, 0.6667, 0.5371], ["N", 0.3333, 0.1667, 0.5371], ["N", 0.5, 0.5, 0.5371], ["N", 0.6667, 0.8333, 0.5371], ["N", 0.5, 0.0, 0.5371], ["N", 0.6667, 0.3333, 0.5371], ["N", 0.8333, 0.6667, 0.5371], ["N", 0.8333, 0.1667, 0.5371], ["Ga", 0.0, 0.5, 0.4947], ["Ga", 0.1667, 0.8333, 0.4947], ["Ga", 0.0, 0.0, 0.4947], ["Ga", 0.1667, 0.3333, 0.4947], ["Ga", 0.3333, 0.6667, 0.4947], ["Ga", 0.3333, 0.1667, 0.4947], ["Ga", 0.5, 0.5, 0.4947], ["Ga", 0.6667, 0.8333, 0.4947], ["Ga", 0.5, 0.0, 0.4947], ["Ga", 0.6667, 0.3333, 0.4947], ["Ga", 0.8333, 0.6667, 0.4947], ["Ga", 0.8333, 0.1667, 0.4947], ["N", 0.1667, 0.6667, 0.4809], ["N", 0.3333, 1.0, 0.4809], ["N", 0.1667, 0.1667, 0.4809], ["N", 0.3333, 0.5, 0.4809], ["N", 0.5, 0.8333, 0.4809], ["N", 0.5, 0.3333, 0.4809], ["N", 0.6667, 0.6667, 0.4809], ["N", 0.8333, 1.0, 0.4809], ["N", 0.6667, 0.1667, 0.4809], ["N", 0.8333, 0.5, 0.4809], ["N", 0.0, 0.8333, 0.4809], ["N", 1.0, 0.3333, 0.4809], ["Ga", 0.1667, 0.6667, 0.4385], ["Ga", 0.3333, 1.0, 0.4385], ["Ga", 0.1667, 0.1667, 0.4385], ["Ga", 0.3333, 0.5, 0.4385], ["Ga", 0.5, 0.8333, 0.4385], ["Ga", 0.5, 0.3333, 0.4385], ["Ga", 0.6667, 0.6667, 0.4385], ["Ga", 0.8333, 1.0, 0.4385], ["Ga", 0.6667, 0.1667, 0.4385], ["Ga", 0.8333, 0.5, 0.4385], ["Ga", 0.0, 0.8333, 0.4385], ["Ga", 1.0, 0.3333, 0.4385], ["N", 0.0, 0.5, 0.4247], ["N", 0.1667, 0.8333, 0.4247], ["N", 0.0, 0.0, 0.4247], ["N", 0.1667, 0.3333, 0.4247], ["N", 0.3333, 0.6667, 0.4247], ["N", 0.3333, 0.1667, 0.4247], ["N", 0.5, 0.5, 0.4247], ["N", 0.6667, 0.8333, 0.4247], ["N", 0.5, 0.0, 0.4247], ["N", 0.6667, 0.3333, 0.4247], ["N", 0.8333, 0.6667, 0.4247], ["N", 0.8333, 0.1667, 0.4247], ["Ga", 0.0, 0.5, 0.3823], ["Ga", 0.1667, 0.8333, 0.3823], ["Ga", 0.0, 0.0, 0.3823], ["Ga", 0.1667, 0.3333, 0.3823], ["Ga", 0.3333, 0.6667, 0.3823], ["Ga", 0.3333, 0.1667, 0.3823], ["Ga", 0.5, 0.5, 0.3823], ["Ga", 0.6667, 0.8333, 0.3823], ["Ga", 0.5, 0.0, 0.3823], ["Ga", 0.6667, 0.3333, 0.3823], ["Ga", 0.8333, 0.6667, 0.3823], ["Ga", 0.8333, 0.1667, 0.3823], ["N", 0.1667, 0.6667, 0.3685], ["N", 0.3333, 1.0, 0.3685], ["N", 0.1667, 0.1667, 0.3685], ["N", 0.3333, 0.5, 0.3685], ["N", 0.5, 0.8333, 0.3685], ["N", 0.5, 0.3333, 0.3685], ["N", 0.6667, 0.6667, 0.3685], ["N", 0.8333, 1.0, 0.3685], ["N", 0.6667, 0.1667, 0.3685], ["N", 0.8333, 0.5, 0.3685], ["N", 0.0, 0.8333, 0.3685], ["N", 1.0, 0.3333, 0.3685], ["H", 0.3333, 1.0, 0.3464], ["H", 0.1667, 0.1667, 0.3464], ["H", 0.3333, 0.5, 0.3464], ["H", 0.5, 0.8333, 0.3464], ["H", 0.6667, 0.6667, 0.3464], ["H", 0.6667, 0.1667, 0.3464], ["H", 0.8333, 0.5, 0.3464], ["H", 0.0, 0.8333, 0.3464], ["H", 1.0, 0.3333, 0.3464], ["Ga", 0.9918, 0.5023, 0.9993], ["Ga", 0.158, 0.8301, 0.003], ["Ga", 0.0047, 0.0025, 0.9984], ["Ga", 0.1671, 0.3328, 0.0011], ["Ga", 0.3266, 0.6665, 0.9999], ["Ga", 0.3303, 0.159, 0.9979], ["Ga", 0.5001, 0.5027, 0.0043], ["Ga", 0.6627, 0.8343, 0.0012], ["Ga", 0.4859, 0.9886, 0.9996], ["Ga", 0.6613, 0.3287, 0.0015], ["Ga", 0.8204, 0.6626, 0.0023], ["Ga", 0.8273, 0.1699, 0.9973], ["N", 0.1594, 0.663, 0.0145], ["N", 0.3275, 0.9981, 0.0158], ["N", 0.17, 0.1687, 0.0141], ["N", 0.3314, 0.4986, 0.0144], ["N", 0.4945, 0.8287, 0.0145], ["N", 0.4947, 0.3316, 0.0127], ["N", 0.6591, 0.6689, 0.0169], ["N", 0.8349, 0.0055, 0.0113], ["N", 0.6567, 0.159, 0.0129], ["N", 0.8239, 0.495, 0.0158], ["N", 0.9884, 0.8308, 0.0141], ["N", 0.9986, 0.3347, 0.0118], ["Ga", 0.1657, 0.6659, 0.0563], ["Ga", 0.3334, 0.0004, 0.0567], ["Ga", 0.1678, 0.1667, 0.0561], ["Ga", 0.3328, 0.5001, 0.0568], ["Ga", 0.4991, 0.8327, 0.0563], ["Ga", 0.4988, 0.332, 0.0562], ["Ga", 0.6663, 0.6675, 0.0579], ["Ga", 0.8345, 0.0015, 0.055], ["Ga", 0.6652, 0.1648, 0.0557], ["Ga", 0.8326, 0.4994, 0.057], ["Ga", 0.9985, 0.8336, 0.0563], ["Ga", 0.9995, 0.3337, 0.0553], ["N", 0.0, 0.5, 0.0701], ["N", 0.1667, 0.8333, 0.0701], ["N", 0.0, 0.0, 0.0701], ["N", 0.1667, 0.3333, 0.0701], ["N", 0.3333, 0.6667, 0.0701], ["N", 0.3333, 0.1667, 0.0701], ["N", 0.5, 0.5, 0.0701], ["N", 0.6667, 0.8333, 0.0701], ["N", 0.5, 0.0, 0.0701], ["N", 0.6667, 0.3333, 0.0701], ["N", 0.8333, 0.6667, 0.0701], ["N", 0.8333, 0.1667, 0.0701], ["Ga", 0.0, 0.5, 0.1124], ["Ga", 0.1667, 0.8333, 0.1124], ["Ga", 0.0, 0.0, 0.1124], ["Ga", 0.1667, 0.3333, 0.1124], ["Ga", 0.3333, 0.6667, 0.1124], ["Ga", 0.3333, 0.1667, 0.1124], ["Ga", 0.5, 0.5, 0.1124], ["Ga", 0.6667, 0.8333, 0.1124], ["Ga", 0.5, 0.0, 0.1124], ["Ga", 0.6667, 0.3333, 0.1124], ["Ga", 0.8333, 0.6667, 0.1124], ["Ga", 0.8333, 0.1667, 0.1124], ["N", 0.1667, 0.6667, 0.1263], ["N", 0.3333, 1.0, 0.1263], ["N", 0.1667, 0.1667, 0.1263], ["N", 0.3333, 0.5, 0.1263], ["N", 0.5, 0.8333, 0.1263], ["N", 0.5, 0.3333, 0.1263], ["N", 0.6667, 0.6667, 0.1263], ["N", 0.8333, 1.0, 0.1263], ["N", 0.6667, 0.1667, 0.1263], ["N", 0.8333, 0.5, 0.1263], ["N", 0.0, 0.8333, 0.1263], ["N", 1.0, 0.3333, 0.1263], ["Ga", 0.1667, 0.6667, 0.1686], ["Ga", 0.3333, 1.0, 0.1686], ["Ga", 0.1667, 0.1667, 0.1686], ["Ga", 0.3333, 0.5, 0.1686], ["Ga", 0.5, 0.8333, 0.1686], ["Ga", 0.5, 0.3333, 0.1686], ["Ga", 0.6667, 0.6667, 0.1686], ["Ga", 0.8333, 1.0, 0.1686], ["Ga", 0.6667, 0.1667, 0.1686], ["Ga", 0.8333, 0.5, 0.1686], ["Ga", 0.0, 0.8333, 0.1686], ["Ga", 1.0, 0.3333, 0.1686], ["N", 0.0, 0.5, 0.1825], ["N", 0.1667, 0.8333, 0.1825], ["N", 0.0, 0.0, 0.1825], ["N", 0.1667, 0.3333, 0.1825], ["N", 0.3333, 0.6667, 0.1825], ["N", 0.3333, 0.1667, 0.1825], ["N", 0.5, 0.5, 0.1825], ["N", 0.6667, 0.8333, 0.1825], ["N", 0.5, 0.0, 0.1825], ["N", 0.6667, 0.3333, 0.1825], ["N", 0.8333, 0.6667, 0.1825], ["N", 0.8333, 0.1667, 0.1825], ["Ga", 0.0, 0.5, 0.2248], ["Ga", 0.1667, 0.8333, 0.2248], ["Ga", 0.0, 0.0, 0.2248], ["Ga", 0.1667, 0.3333, 0.2248], ["Ga", 0.3333, 0.6667, 0.2248], ["Ga", 0.3333, 0.1667, 0.2248], ["Ga", 0.5, 0.5, 0.2248], ["Ga", 0.6667, 0.8333, 0.2248], ["Ga", 0.5, 0.0, 0.2248], ["Ga", 0.6667, 0.3333, 0.2248], ["Ga", 0.8333, 0.6667, 0.2248], ["Ga", 0.8333, 0.1667, 0.2248], ["N", 0.1667, 0.6667, 0.2387], ["N", 0.3333, 1.0, 0.2387], ["N", 0.1667, 0.1667, 0.2387], ["N", 0.3333, 0.5, 0.2387], ["N", 0.5, 0.8333, 0.2387], ["N", 0.5, 0.3333, 0.2387], ["N", 0.6667, 0.6667, 0.2387], ["N", 0.8333, 1.0, 0.2387], ["N", 0.6667, 0.1667, 0.2387], ["N", 0.8333, 0.5, 0.2387], ["N", 0.0, 0.8333, 0.2387], ["N", 1.0, 0.3333, 0.2387], ["H", 0.3333, 1.0, 0.2607], ["H", 0.1667, 0.1667, 0.2607], ["H", 0.3333, 0.5, 0.2607], ["H", 0.5, 0.8333, 0.2607], ["H", 0.6667, 0.6667, 0.2607], ["H", 0.6667, 0.1667, 0.2607], ["H", 0.8333, 0.5, 0.2607], ["H", 0.0, 0.8333, 0.2607], ["H", 1.0, 0.3333, 0.2607], ["Si", 0.7884, 0.2318, 0.8098], ["O", 0.1552, 0.9591, 0.638], ["Si", 0.8679, 0.2167, 0.9289], ["O", 0.6023, 0.193, 0.8727], ["Si", 0.0387, 0.6927, 0.747], ["O", 0.7095, 0.7072, 0.9154], ["O", 0.5963, 0.4212, 0.8604], ["N", 0.9763, 0.053, 0.6501], ["O", 0.2242, 0.7159, 0.8254], ["O", 0.5049, 0.4288, 0.7494], ["O", 0.1123, 0.6865, 0.6802], ["Si", 0.2425, 0.7952, 0.7946], ["O", 0.6215, 0.1322, 0.6919], ["Si", 0.8145, 0.7135, 0.7083], ["O", 0.0336, 0.0931, 0.852], ["O", 0.1398, 0.4816, 0.7024], ["O", 0.4426, 0.631, 0.7432], ["O", 0.0878, 0.7379, 0.7803], ["Si", 0.5867, 0.2823, 0.8466], ["O", 0.6568, 0.8057, 0.9625], ["O", 0.4711, 0.5426, 0.9509], ["Si", 0.3809, 0.1295, 0.7992], ["N", 0.7289, 0.3338, 0.8247], ["O", 0.9602, 0.5732, 0.8306], ["Si", 0.6806, 0.584, 0.8507], ["O", 0.1162, 0.7995, 0.8641], ["P", 0.2339, 0.3954, 0.8428], ["O", 0.5137, 0.9411, 0.8886], ["O", 0.8146, 0.5001, 0.7777], ["O", 0.1099, 0.3607, 0.8649], ["O", 0.7235, 0.8217, 0.6468], ["O", 0.2587, 0.4998, 0.9114], ["O", 0.9921, 0.5278, 0.7422], ["N", 0.0607, 0.2099, 0.7027], ["O", 0.9955, 0.8329, 0.9086], ["O", 0.7319, 0.3067, 0.735], ["O", 0.5708, 0.9621, 0.6521], ["O", 0.2721, 0.9697, 0.6881], ["O", 0.1816, 0.3451, 0.7523], ["Si", 0.1485, 0.8941, 0.8924], ["O", 0.7877, 0.1891, 0.6481], ["N", 0.2956, 0.1988, 0.7781], ["O", 0.0295, 0.1212, 0.7925], ["O", 0.6116, 0.8534, 0.7767], ["Si", 0.1152, 0.4538, 0.8931], ["O", 0.4874, 0.3314, 0.9182], ["O", 0.6551, 0.0762, 0.8059], ["O", 0.4539, 0.6131, 0.7998], ["O", 0.6292, 0.3746, 0.6905], ["Si", 0.6444, 0.6694, 0.9477], ["O", 0.3403, 0.756, 0.7753], ["O", 0.9309, 0.5108, 0.9628], ["Si", 0.3478, 0.3747, 0.6682], ["O", 0.8282, 0.6343, 0.6803], ["O", 0.1856, 0.7945, 0.7308], ["O", 0.2617, 0.1883, 0.6715], ["O", 0.6495, 0.6381, 0.7158], ["Si", 0.6518, 0.9289, 0.8083], ["O", 0.4234, 0.9149, 0.9632], ["O", 0.4566, 0.1923, 0.7257], ["O", 0.8265, 0.5494, 0.9155], ["O", 0.159, 0.8526, 0.9648], ["Si", 0.8526, 0.4044, 0.7574], ["Si", 0.2354, 0.8146, 0.6979], ["P", 0.5052, 0.2391, 0.9381], ["P", 0.6911, 0.0825, 0.6698], ["O", 0.1993, 0.3286, 0.957], ["O", 0.31, 0.962, 0.7993], ["O", 0.3798, 0.8106, 0.6921], ["Si", 0.8346, 0.9332, 0.669], ["O", 0.7598, 0.0142, 0.6866], ["O", 0.8872, 0.4358, 0.6837], ["Si", 0.0562, 0.5175, 0.6779], ["O", 0.4353, 0.1862, 0.8316], ["O", 0.1607, 0.198, 0.9073], ["N", 0.3799, 0.1317, 0.959], ["O", 0.8001, 0.9503, 0.82], ["O", 0.5204, 0.2126, 0.7785], ["O", 0.5251, 0.8312, 0.8307], ["O", 0.2644, 0.5903, 0.9641], ["O", 0.5885, 0.6567, 0.8521], ["Si", 0.0993, 0.1675, 0.9396], ["Si", 0.4907, 0.533, 0.7263], ["O", 0.8995, 0.2125, 0.8292], ["O", 0.2161, 0.0463, 0.8774], ["Si", 0.8423, 0.6963, 0.9031], ["Si", 0.1742, 0.3628, 0.7165], ["Si", 0.6094, 0.2509, 0.7115], ["O", 0.0882, 0.0535, 0.962], ["O", 0.4254, 0.1457, 0.6408], ["Si", 0.9482, 0.097, 0.8234], ["O", 0.9391, 0.1234, 0.9344], ["N", 0.2055, 0.3672, 0.8109], ["Si", 0.1008, 0.6625, 0.8493], ["O", 0.3326, 0.8638, 0.6367], ["N", 0.3544, 0.4322, 0.7027], ["Si", 0.7965, 0.5061, 0.9492], ["O", 0.1954, 0.3347, 0.6502], ["O", 0.5461, 0.1336, 0.9239], ["N", 0.7403, 0.6075, 0.9652], ["O", 0.3313, 0.5544, 0.8504], ["Si", 0.4413, 0.2649, 0.7557], ["O", 0.8072, 0.2193, 0.9602], ["O", 0.1098, 0.5806, 0.8776], ["O", 0.2667, 0.9114, 0.9153], ["Si", 0.4731, 0.6664, 0.833], ["Si", 0.8156, 0.5038, 0.8125], ["Si", 0.3052, 0.4984, 0.9444], ["Si", 0.0949, 0.1825, 0.6704], ["Si", 0.1781, 0.261, 0.7825], ["O", 0.6502, 0.3396, 0.9576], ["Si", 0.4596, 0.712, 0.7729], ["O", 0.475, 0.4496, 0.6471], ["O", 0.7337, 0.4541, 0.6388], ["O", 0.914, 0.7174, 0.7348], ["Si", 0.1694, 0.1598, 0.8736], ["Si", 0.2844, 0.0557, 0.6593], ["O", 0.8205, 0.6747, 0.869], ["P", 0.596, 0.0882, 0.8955], ["O", 0.9845, 0.3649, 0.9145], ["O", 0.7323, 0.5862, 0.8181], ["O", 0.4032, 0.6753, 0.6452], ["O", 0.2911, 0.3058, 0.8585], ["Si", 0.4155, 0.814, 0.6581], ["O", 0.8721, 0.8705, 0.697], ["O", 0.871, 0.3015, 0.7796], ["O", 0.7515, 0.1406, 0.9035], ["Si", 0.307, 0.9469, 0.9494], ["O", 0.072, 0.4913, 0.6443], ["Si", 0.7709, 0.4735, 0.6723]]}, "structure_after_r2scan": {"lattice_angstrom": [[9.567, 5.524, 0.0], [-9.567, 5.524, 0.0], [0.0, 0.0, 46.213]], "sites_fractional": [["Ga", 0.0145, 0.5, 0.6069], ["Ga", 0.1785, 0.8426, 0.6088], ["Ga", 0.0124, 0.9997, 0.6121], ["Ga", 0.1711, 0.3322, 0.6072], ["Ga", 0.3407, 0.667, 0.607], ["Ga", 0.3501, 0.1663, 0.6044], ["Ga", 0.4991, 0.4942, 0.6077], ["Ga", 0.6774, 0.8309, 0.6084], ["Ga", 0.4895, 0.9921, 0.606], ["Ga", 0.6772, 0.3429, 0.6059], ["Ga", 0.8306, 0.6491, 0.6044], ["Ga", 0.8312, 0.1628, 0.6071], ["N", 0.1746, 0.6707, 0.5935], ["N", 0.3348, 0.9987, 0.5894], ["N", 0.1764, 0.1671, 0.5949], ["N", 0.3347, 0.4975, 0.5934], ["N", 0.5114, 0.8349, 0.5933], ["N", 0.5099, 0.3376, 0.592], ["N", 0.6667, 0.6589, 0.5941], ["N", 0.8396, 0.0007, 0.5942], ["N", 0.6634, 0.1655, 0.5947], ["N", 0.8497, 0.4967, 0.5902], ["N", 0.995, 0.8245, 0.5951], ["N", 0.0017, 0.3258, 0.5939], ["Ga", 0.1677, 0.6681, 0.5515], ["Ga", 0.3331, 0.9992, 0.5491], ["Ga", 0.167, 0.1659, 0.552], ["Ga", 0.3333, 0.4998, 0.5511], ["Ga", 0.5019, 0.8338, 0.5513], ["Ga", 0.5012, 0.3342, 0.5504], ["Ga", 0.666, 0.6659, 0.5513], ["Ga", 0.8343, 1.0, 0.552], ["Ga", 0.6657, 0.1663, 0.5515], ["Ga", 0.8358, 0.4997, 0.5494], ["Ga", 1.0, 0.8332, 0.5521], ["Ga", 1.0, 0.3323, 0.5512], ["N", 0.0, 0.5, 0.5371], ["N", 0.1667, 0.8333, 0.5371], ["N", 0.0, 0.0, 0.5371], ["N", 0.1667, 0.3333, 0.5371], ["N", 0.3333, 0.6667, 0.5371], ["N", 0.3333, 0.1667, 0.5371], ["N", 0.5, 0.5, 0.5371], ["N", 0.6667, 0.8333, 0.5371], ["N", 0.5, 0.0, 0.5371], ["N", 0.6667, 0.3333, 0.5371], ["N", 0.8333, 0.6667, 0.5371], ["N", 0.8333, 0.1667, 0.5371], ["Ga", 0.0, 0.5, 0.4947], ["Ga", 0.1667, 0.8333, 0.4947], ["Ga", 0.0, 0.0, 0.4947], ["Ga", 0.1667, 0.3333, 0.4947], ["Ga", 0.3333, 0.6667, 0.4947], ["Ga", 0.3333, 0.1667, 0.4947], ["Ga", 0.5, 0.5, 0.4947], ["Ga", 0.6667, 0.8333, 0.4947], ["Ga", 0.5, 0.0, 0.4947], ["Ga", 0.6667, 0.3333, 0.4947], ["Ga", 0.8333, 0.6667, 0.4947], ["Ga", 0.8333, 0.1667, 0.4947], ["N", 0.1667, 0.6667, 0.4809], ["N", 0.3333, 1.0, 0.4809], ["N", 0.1667, 0.1667, 0.4809], ["N", 0.3333, 0.5, 0.4809], ["N", 0.5, 0.8333, 0.4809], ["N", 0.5, 0.3333, 0.4809], ["N", 0.6667, 0.6667, 0.4809], ["N", 0.8333, 1.0, 0.4809], ["N", 0.6667, 0.1667, 0.4809], ["N", 0.8333, 0.5, 0.4809], ["N", 0.0, 0.8333, 0.4809], ["N", 1.0, 0.3333, 0.4809], ["Ga", 0.1667, 0.6667, 0.4385], ["Ga", 0.3333, 1.0, 0.4385], ["Ga", 0.1667, 0.1667, 0.4385], ["Ga", 0.3333, 0.5, 0.4385], ["Ga", 0.5, 0.8333, 0.4385], ["Ga", 0.5, 0.3333, 0.4385], ["Ga", 0.6667, 0.6667, 0.4385], ["Ga", 0.8333, 1.0, 0.4385], ["Ga", 0.6667, 0.1667, 0.4385], ["Ga", 0.8333, 0.5, 0.4385], ["Ga", 0.0, 0.8333, 0.4385], ["Ga", 1.0, 0.3333, 0.4385], ["N", 0.0, 0.5, 0.4247], ["N", 0.1667, 0.8333, 0.4247], ["N", 0.0, 0.0, 0.4247], ["N", 0.1667, 0.3333, 0.4247], ["N", 0.3333, 0.6667, 0.4247], ["N", 0.3333, 0.1667, 0.4247], ["N", 0.5, 0.5, 0.4247], ["N", 0.6667, 0.8333, 0.4247], ["N", 0.5, 0.0, 0.4247], ["N", 0.6667, 0.3333, 0.4247], ["N", 0.8333, 0.6667, 0.4247], ["N", 0.8333, 0.1667, 0.4247], ["Ga", 0.0, 0.5, 0.3823], ["Ga", 0.1667, 0.8333, 0.3823], ["Ga", 0.0, 0.0, 0.3823], ["Ga", 0.1667, 0.3333, 0.3823], ["Ga", 0.3333, 0.6667, 0.3823], ["Ga", 0.3333, 0.1667, 0.3823], ["Ga", 0.5, 0.5, 0.3823], ["Ga", 0.6667, 0.8333, 0.3823], ["Ga", 0.5, 0.0, 0.3823], ["Ga", 0.6667, 0.3333, 0.3823], ["Ga", 0.8333, 0.6667, 0.3823], ["Ga", 0.8333, 0.1667, 0.3823], ["N", 0.1667, 0.6667, 0.3685], ["N", 0.3333, 1.0, 0.3685], ["N", 0.1667, 0.1667, 0.3685], ["N", 0.3333, 0.5, 0.3685], ["N", 0.5, 0.8333, 0.3685], ["N", 0.5, 0.3333, 0.3685], ["N", 0.6667, 0.6667, 0.3685], ["N", 0.8333, 1.0, 0.3685], ["N", 0.6667, 0.1667, 0.3685], ["N", 0.8333, 0.5, 0.3685], ["N", 0.0, 0.8333, 0.3685], ["N", 1.0, 0.3333, 0.3685], ["H", 0.3333, 1.0, 0.3464], ["H", 0.1667, 0.1667, 0.3464], ["H", 0.3333, 0.5, 0.3464], ["H", 0.5, 0.8333, 0.3464], ["H", 0.6667, 0.6667, 0.3464], ["H", 0.6667, 0.1667, 0.3464], ["H", 0.8333, 0.5, 0.3464], ["H", 0.0, 0.8333, 0.3464], ["H", 1.0, 0.3333, 0.3464], ["Ga", 0.9926, 0.5048, 0.9991], ["Ga", 0.1598, 0.8342, 0.0023], ["Ga", 0.0042, 0.0053, 0.9983], ["Ga", 0.1677, 0.3345, 0.0008], ["Ga", 0.3257, 0.6669, 0.9998], ["Ga", 0.3333, 0.163, 0.9979], ["Ga", 0.5007, 0.5068, 0.0024], ["Ga", 0.6639, 0.8375, 0.0013], ["Ga", 0.4873, 0.9911, 0.9992], ["Ga", 0.6628, 0.3316, 0.001], ["Ga", 0.8214, 0.6651, 0.0023], ["Ga", 0.8299, 0.1738, 0.9979], ["N", 0.1601, 0.6664, 0.0142], ["N", 0.3296, 0.0014, 0.0156], ["N", 0.1711, 0.1705, 0.0137], ["N", 0.3316, 0.5002, 0.0142], ["N", 0.4941, 0.8304, 0.0141], ["N", 0.497, 0.3359, 0.0124], ["N", 0.6594, 0.6711, 0.0167], ["N", 0.8357, 0.0085, 0.0118], ["N", 0.6581, 0.1621, 0.0127], ["N", 0.8248, 0.4972, 0.0156], ["N", 0.9902, 0.834, 0.0139], ["N", 0.0009, 0.3384, 0.0121], ["Ga", 0.1657, 0.6665, 0.0561], ["Ga", 0.3336, 0.0007, 0.0566], ["Ga", 0.168, 0.167, 0.0559], ["Ga", 0.333, 0.5002, 0.0565], ["Ga", 0.4989, 0.8329, 0.0561], ["Ga", 0.4991, 0.333, 0.0558], ["Ga", 0.6659, 0.6673, 0.0577], ["Ga", 0.8346, 0.0018, 0.0552], ["Ga", 0.665, 0.1653, 0.0556], ["Ga", 0.8325, 0.4995, 0.0569], ["Ga", 0.9987, 0.8339, 0.0561], ["Ga", 0.0001, 0.3343, 0.0554], ["N", 0.0, 0.5, 0.0701], ["N", 0.1667, 0.8333, 0.0701], ["N", 0.0, 0.0, 0.0701], ["N", 0.1667, 0.3333, 0.0701], ["N", 0.3333, 0.6667, 0.0701], ["N", 0.3333, 0.1667, 0.0701], ["N", 0.5, 0.5, 0.0701], ["N", 0.6667, 0.8333, 0.0701], ["N", 0.5, 0.0, 0.0701], ["N", 0.6667, 0.3333, 0.0701], ["N", 0.8333, 0.6667, 0.0701], ["N", 0.8333, 0.1667, 0.0701], ["Ga", 0.0, 0.5, 0.1124], ["Ga", 0.1667, 0.8333, 0.1124], ["Ga", 0.0, 0.0, 0.1124], ["Ga", 0.1667, 0.3333, 0.1124], ["Ga", 0.3333, 0.6667, 0.1124], ["Ga", 0.3333, 0.1667, 0.1124], ["Ga", 0.5, 0.5, 0.1124], ["Ga", 0.6667, 0.8333, 0.1124], ["Ga", 0.5, 0.0, 0.1124], ["Ga", 0.6667, 0.3333, 0.1124], ["Ga", 0.8333, 0.6667, 0.1124], ["Ga", 0.8333, 0.1667, 0.1124], ["N", 0.1667, 0.6667, 0.1263], ["N", 0.3333, 1.0, 0.1263], ["N", 0.1667, 0.1667, 0.1263], ["N", 0.3333, 0.5, 0.1263], ["N", 0.5, 0.8333, 0.1263], ["N", 0.5, 0.3333, 0.1263], ["N", 0.6667, 0.6667, 0.1263], ["N", 0.8333, 1.0, 0.1263], ["N", 0.6667, 0.1667, 0.1263], ["N", 0.8333, 0.5, 0.1263], ["N", 0.0, 0.8333, 0.1263], ["N", 1.0, 0.3333, 0.1263], ["Ga", 0.1667, 0.6667, 0.1686], ["Ga", 0.3333, 1.0, 0.1686], ["Ga", 0.1667, 0.1667, 0.1686], ["Ga", 0.3333, 0.5, 0.1686], ["Ga", 0.5, 0.8333, 0.1686], ["Ga", 0.5, 0.3333, 0.1686], ["Ga", 0.6667, 0.6667, 0.1686], ["Ga", 0.8333, 1.0, 0.1686], ["Ga", 0.6667, 0.1667, 0.1686], ["Ga", 0.8333, 0.5, 0.1686], ["Ga", 0.0, 0.8333, 0.1686], ["Ga", 1.0, 0.3333, 0.1686], ["N", 0.0, 0.5, 0.1825], ["N", 0.1667, 0.8333, 0.1825], ["N", 0.0, 0.0, 0.1825], ["N", 0.1667, 0.3333, 0.1825], ["N", 0.3333, 0.6667, 0.1825], ["N", 0.3333, 0.1667, 0.1825], ["N", 0.5, 0.5, 0.1825], ["N", 0.6667, 0.8333, 0.1825], ["N", 0.5, 0.0, 0.1825], ["N", 0.6667, 0.3333, 0.1825], ["N", 0.8333, 0.6667, 0.1825], ["N", 0.8333, 0.1667, 0.1825], ["Ga", 0.0, 0.5, 0.2248], ["Ga", 0.1667, 0.8333, 0.2248], ["Ga", 0.0, 0.0, 0.2248], ["Ga", 0.1667, 0.3333, 0.2248], ["Ga", 0.3333, 0.6667, 0.2248], ["Ga", 0.3333, 0.1667, 0.2248], ["Ga", 0.5, 0.5, 0.2248], ["Ga", 0.6667, 0.8333, 0.2248], ["Ga", 0.5, 0.0, 0.2248], ["Ga", 0.6667, 0.3333, 0.2248], ["Ga", 0.8333, 0.6667, 0.2248], ["Ga", 0.8333, 0.1667, 0.2248], ["N", 0.1667, 0.6667, 0.2387], ["N", 0.3333, 1.0, 0.2387], ["N", 0.1667, 0.1667, 0.2387], ["N", 0.3333, 0.5, 0.2387], ["N", 0.5, 0.8333, 0.2387], ["N", 0.5, 0.3333, 0.2387], ["N", 0.6667, 0.6667, 0.2387], ["N", 0.8333, 1.0, 0.2387], ["N", 0.6667, 0.1667, 0.2387], ["N", 0.8333, 0.5, 0.2387], ["N", 0.0, 0.8333, 0.2387], ["N", 1.0, 0.3333, 0.2387], ["H", 0.3333, 1.0, 0.2607], ["H", 0.1667, 0.1667, 0.2607], ["H", 0.3333, 0.5, 0.2607], ["H", 0.5, 0.8333, 0.2607], ["H", 0.6667, 0.6667, 0.2607], ["H", 0.6667, 0.1667, 0.2607], ["H", 0.8333, 0.5, 0.2607], ["H", 0.0, 0.8333, 0.2607], ["H", 1.0, 0.3333, 0.2607], ["Si", 0.7908, 0.225, 0.8087], ["O", 0.158, 0.9611, 0.6378], ["Si", 0.8826, 0.2465, 0.929], ["O", 0.5804, 0.1512, 0.868], ["Si", 0.0395, 0.6939, 0.7473], ["O", 0.71, 0.7121, 0.9154], ["O", 0.6105, 0.4085, 0.8634], ["N", 0.9769, 0.053, 0.65], ["O", 0.229, 0.725, 0.8255], ["O", 0.5105, 0.4327, 0.7484], ["O", 0.1161, 0.6881, 0.6794], ["Si", 0.2467, 0.7998, 0.7943], ["O", 0.6251, 0.1346, 0.6918], ["Si", 0.8164, 0.7169, 0.709], ["O", 0.0406, 0.0953, 0.8513], ["O", 0.1395, 0.4808, 0.7019], ["O", 0.4417, 0.6315, 0.7428], ["O", 0.0912, 0.7403, 0.7804], ["Si", 0.5898, 0.2716, 0.8461], ["O", 0.6645, 0.8153, 0.9626], ["O", 0.4749, 0.5507, 0.9537], ["Si", 0.3857, 0.1344, 0.7979], ["N", 0.733, 0.3258, 0.8245], ["O", 0.9637, 0.5705, 0.8317], ["Si", 0.6777, 0.5689, 0.8522], ["O", 0.1126, 0.803, 0.8637], ["P", 0.2303, 0.3962, 0.8427], ["O", 0.5756, 0.9598, 0.899], ["O", 0.8215, 0.5, 0.7788], ["O", 0.1097, 0.3653, 0.8656], ["O", 0.7257, 0.8215, 0.6468], ["O", 0.2785, 0.5105, 0.9105], ["O", 0.9943, 0.5295, 0.742], ["N", 0.0634, 0.211, 0.7025], ["O", 0.9973, 0.8415, 0.9078], ["O", 0.7346, 0.3183, 0.7338], ["O", 0.5721, 0.9637, 0.6519], ["O", 0.2738, 0.9703, 0.688], ["O", 0.1838, 0.3472, 0.752], ["Si", 0.1507, 0.8991, 0.8919], ["O", 0.789, 0.19, 0.6477], ["N", 0.3009, 0.2039, 0.777], ["O", 0.0337, 0.1181, 0.7913], ["O", 0.6144, 0.8475, 0.7768], ["Si", 0.1329, 0.4695, 0.8933], ["O", 0.4882, 0.3549, 0.9208], ["O", 0.6585, 0.0687, 0.8053], ["O", 0.4523, 0.6084, 0.7993], ["O", 0.631, 0.3744, 0.6877], ["Si", 0.6493, 0.6779, 0.948], ["O", 0.3436, 0.758, 0.7754], ["O", 0.9347, 0.5199, 0.9627], ["Si", 0.3481, 0.3759, 0.668], ["O", 0.8338, 0.6395, 0.6811], ["O", 0.1848, 0.7948, 0.7305], ["O", 0.2626, 0.1893, 0.6713], ["O", 0.65, 0.6417, 0.7151], ["Si", 0.6581, 0.9229, 0.8084], ["O", 0.4319, 0.9298, 0.962], ["O", 0.459, 0.1979, 0.7241], ["O", 0.8307, 0.5576, 0.9153], ["O", 0.1643, 0.8633, 0.9642], ["Si", 0.8548, 0.4052, 0.7572], ["Si", 0.237, 0.8152, 0.6978], ["P", 0.5045, 0.253, 0.9379], ["P", 0.693, 0.0837, 0.6696], ["O", 0.1977, 0.333, 0.9562], ["O", 0.3156, 0.967, 0.798], ["O", 0.382, 0.8123, 0.6921], ["Si", 0.8358, 0.9332, 0.6692], ["O", 0.7607, 0.0145, 0.6863], ["O", 0.8894, 0.4388, 0.6819], ["Si", 0.0591, 0.519, 0.6771], ["O", 0.4394, 0.1953, 0.8299], ["O", 0.1655, 0.1993, 0.907], ["N", 0.379, 0.1407, 0.9583], ["O", 0.8078, 0.9462, 0.8193], ["O", 0.5245, 0.2142, 0.7768], ["O", 0.5362, 0.8251, 0.8317], ["O", 0.2661, 0.5959, 0.9634], ["O", 0.5717, 0.6254, 0.8524], ["Si", 0.0928, 0.1726, 0.938], ["Si", 0.4919, 0.5357, 0.7258], ["O", 0.9046, 0.2091, 0.8277], ["O", 0.2246, 0.0517, 0.8767], ["Si", 0.8439, 0.7034, 0.9029], ["Si", 0.1756, 0.3636, 0.7164], ["Si", 0.6124, 0.2559, 0.7103], ["O", 0.0705, 0.0564, 0.9609], ["O", 0.4269, 0.1461, 0.6408], ["Si", 0.9544, 0.0947, 0.8223], ["O", 0.9374, 0.137, 0.929], ["N", 0.2007, 0.3628, 0.8109], ["Si", 0.1058, 0.6686, 0.8494], ["O", 0.3336, 0.8632, 0.6365], ["N", 0.3557, 0.434, 0.7023], ["Si", 0.8, 0.5134, 0.9489], ["O", 0.1954, 0.3343, 0.6499], ["O", 0.5318, 0.1468, 0.9201], ["N", 0.7438, 0.6138, 0.9649], ["O", 0.3245, 0.5568, 0.849], ["Si", 0.4454, 0.2686, 0.7545], ["O", 0.8235, 0.2347, 0.9611], ["O", 0.1278, 0.5962, 0.8779], ["O", 0.2694, 0.9142, 0.9145], ["Si", 0.4732, 0.6581, 0.8328], ["Si", 0.819, 0.4977, 0.8136], ["Si", 0.3094, 0.5036, 0.9444], ["Si", 0.0957, 0.1825, 0.6703], ["Si", 0.1803, 0.2616, 0.782], ["O", 0.6544, 0.3439, 0.9567], ["Si", 0.4601, 0.7102, 0.7729], ["O", 0.474, 0.4481, 0.6466], ["O", 0.7423, 0.4757, 0.6375], ["O", 0.9133, 0.7179, 0.7357], ["Si", 0.175, 0.1633, 0.8731], ["Si", 0.2857, 0.0569, 0.6594], ["O", 0.8174, 0.6771, 0.869], ["P", 0.6123, 0.105, 0.8972], ["O", 0.0122, 0.3935, 0.9173], ["O", 0.7272, 0.5711, 0.8194], ["O", 0.4055, 0.6763, 0.6452], ["O", 0.2935, 0.3123, 0.8586], ["Si", 0.4169, 0.8147, 0.6581], ["O", 0.874, 0.8735, 0.6974], ["O", 0.8681, 0.2943, 0.7778], ["O", 0.7676, 0.2174, 0.9037], ["Si", 0.312, 0.9568, 0.9485], ["O", 0.0763, 0.4937, 0.6435], ["Si", 0.7755, 0.4813, 0.6715]]}, "definitions": "The barrier for holes is the channel's valence edge less the insulator's, and that for electrons is the insulator's conduction edge less the channel's. By our own rule, the glass's valence edge passes over one filled level for every 20 anions, which in oxides usually puts it 0.2 to 0.7 eV under the highest, and with nitrogen can put it further. Its conduction edge passes over up to as many empty levels that are spread over fewer than ten atoms.", "run_times": ["r²SCAN and HSE06 on the channel's crystal (4 atoms): 11 s on 16 vCPUs (Intel Xeon).", "melt, quench and vibrations of the glass with PET-MAD, 6 runs (118 atoms): 2,451 to 3,202 s each on 4 vCPUs (AMD EPYC).", "r²SCAN relaxation of the glass in the DFT code, 5 runs (118 atoms): 135 to 715 s each on 16 vCPUs (AMD EPYC, Intel Xeon).", "levels of the glass in the DFT code, once with HSE06 and twice with dielectric-dependent PBE0, 5 runs (118 atoms): 357 to 1,189 s each on 16 vCPUs (AMD EPYC, Intel Xeon).", "r²SCAN relaxation of the glass in the DFT code, with no result: 418 s on 16 vCPUs (Intel Xeon).", "melt and quench of the insulator on the channel with PET-MAD, 10 runs (298 atoms): 1,027 to 4,419 s each on 16 vCPUs (AMD EPYC, Intel Xeon).", "r²SCAN relaxation of the stack in the DFT code, 10 runs (388 atoms): 448 to 1,323 s each on 16 vCPUs (AMD EPYC, Intel Xeon)."]}